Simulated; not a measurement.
{"formula": "Ba2U2O7", "space_group": "Imma", "property": "band gap", "method": {"name": "HSE06, without phonons or spin–orbit coupling", "program": "dft", "known_error": "We have no test on such magnets, and in our tests on four magnetic dioxides of actinides HSE06 missed the measured gap by 0.3 eV on average."}, "notes": ["The least direct gap is taken within one spin.", "Spin–orbit coupling, which is left out, splits a partly filled f shell, and may change this gap markedly.", "Coordinates of k are in the reciprocal axes of the conventional cell.", "The remaining notes are on the crystal's structure and ground state.", "The ground state's moments on uranium are the spins alone, without the orbital moments that spin–orbit coupling brings. The real moments on uranium, and their order, may be quite different, or they may vanish.", "r²SCAN+U can choose the wrong magnetic order, or give one to a crystal that really has none."], "caution": "The crystal's structure or ground state is in some doubt; see the notes after the results.", "values": {"band_gap_eV": 3.5, "gap_type": "between opposite spins", "valence_top_at": "zone-boundary point k = (0, 1, 0)", "conduction_bottom_at": "Γ", "least_direct_gap_eV": 3.63, "least_direct_gap_at": "Γ", "band_gap_with_spin_orbit_eV": null, "sizes_of_the_largest_moments_within_atomic_spheres_μB": {"U": 0.89}}, "structure": {"cell": {"a": 8.188, "b": 11.339, "c": 8.224}, "sites": [["Ba", "4a", 0, 0, 0], ["Ba", "4c", 0.25, 0.25, 0.25], ["U", "4b", 0, 0, 0.5], ["U", "4d", 0.25, 0.25, 0.75], ["O", "4e", 0, 0.25, 0.8391], ["O", "8h", 0, 0.0933, 0.2844], ["O", "16j", 0.2046, 0.119, 0.567]], "relaxed_in": "r²SCAN+U (U = 1 eV on uranium)", "starting_structure": "a calculated one from the Materials Project"}, "ground_state": {"method": "r²SCAN+U", "program": "dft", "energy_above_hull_meV_per_atom": 0, "band_gap_eV": 2.18, "band_gap_with_spin_orbit_eV": 1.9, "magnetic_order": "ferrimagnetic", "kind_of_order_is_decided_in_this_method": false}, "notes_on_the_results": {"notes": ["The valence top is in the spin of the positive moments, and the conduction bottom in the other.", "HSE06 with spin–orbit coupling isn't set up here for magnets. The change that the coupling makes in r²SCAN+U would leave a gap of 3.23 eV, but what it does to this partly filled shell there needn't hold in HSE06.", "The remaining notes are on the crystal's structure and ground state.", "The magnetic order is undecided, since the lowest states are too close to rank with confidence. Its opposed U moments are equal, as in an antiferromagnet, and it counts as ferrimagnetic only because no symmetry relates their sites."]}, "run_times": {"this_property": ["HSE06 single point with band energies, 2 runs (22 atoms, 3×3×3 k-mesh, bands at 5 k-points, spin-polarised): 6.7 to 7.0 min each on 16 vCPUs (AMD EPYC).", "PBEsol+U single point, 2 runs (22 atoms, 2×2×2 k-mesh, spin-polarised): 20 to 26 s each on 4 vCPUs (AMD EPYC).", "PBEsol+U search for the lowest filling of the orbitals (22 atoms, 2×2×2 k-mesh, spin-polarised, light settings): 22 s on 4 vCPUs (AMD EPYC).", "Together these used 3.7 vCPU-hours."]}}